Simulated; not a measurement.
{"material": "ScSi on GaSb(110)", "family": "semiconductors under one contact", "design": {"semiconductor": "GaSb", "face": "(110)", "contact": "ScSi"}, "name": "ScSi on GaSb(110)", "semiconductor": "GaSb", "semiconductor_face": "(110)", "contact": "ScSi", "contact_structure": "CrB type", "contact_space_group": "Cmcm", "spin": "none, so any magnetic order is left out", "terminating_element": null, "segregated_element": null, "method": "Periodic cells of alternating semiconductor and contact, each with two interfaces and its own orientation of the contact, which takes the strain. The learned potential PET-MAD chose each cell's endings and arrangement. Our DFT code then relaxed all but the semiconductor's middle in r²SCAN (PAW, 480 eV). A barrier joins r²SCAN's Fermi level to the bulk's HSE06 band edges through the electrostatic potential in that middle, with spin–orbit coupling in the valence edge. It and the interface energy are means of the cell's two interfaces. The interface energy is against the bulk semiconductor and the strained contact, whose strain energy is the learned potential's, at the chemical potentials given, which are in the middle of any range that is left free, and against the pure element for any added atoms. That with no reservoir has each cell at the potentials that favour it least, of those that the two crystals allow. A relaxation has settled once its forces are under 0.12 eV/Å and the next step promises under 0.03 eV, or once they are under 0.35 eV/Å and two steps have gained under 0.03 eV.", "check_against_measurements": {"summary": "The calculated electron barriers were compared with 84 published values, for cleanly laid metals and a few silicides on 16 semiconductors, and their difference between two semiconductors under one contact was 0.42 eV off (root mean square), or 0.38 eV without two partly finished cases. Diamond, SiC, GaN and ZnO were then set aside, as their barriers had been 0.6 to 1.2 eV off in separate checks of changing the contact, and on the other eleven it was 0.30 eV off, against 0.58 eV for predicting none, with barriers that were 0.16 eV too low on average, and nearly 0.4 eV on ZnS, ZnTe and CdTe. The difference between two contacts on one III–V crystal was worse than predicting none, and so was that between two nitrides or other such compounds on Si or Ge. On Ge, counting a later comparison, six of the seven contacts that were calculated under 0.35 eV measure 0.49 to 0.60. The ordered alloys, InAs, GaSb, AlSb, AlP, BP, BAs, BeTe, CdSe, the polar faces of CdS, compound contacts on any of these but Si and Ge, hole barriers, interface energies and the effect of changing the face are unchecked.", "properties": {"electron barrier": {"bar": "missed, with an error in a change of 0.42 eV, against a bar of 0.40 and 1.50 for predicting no change, once two partly finished cases are counted", "least_change_taken_as_resolved": "0.45 eV"}}, "failed": {"a barrier's change between two contacts on one III–V crystal": "an error in a change of 0.22 eV, against a bar of 0.40 and 0.17 for predicting no change", "a barrier's change between two nitrides or other such compounds on Si or Ge": "an error in a change of 0.36 eV, against a bar of 0.40 and 0.26 for predicting no change"}}, "notes": ["every interface is clean and at 0 K; the search lets the outer 3 to 4 Å of each crystal mix, which for a reactive metal can take up most or all of the contact, as that may be only 11 Å thick", "the search is short and can miss the lowest arrangement, and the barriers have no image lowering or band bending", "the k-mesh is shifted to leave out the zone's centre, so states at a band's very edge aren't sampled; a negative barrier means that the Fermi level lies in the band, and its size is rough", "VASP supplied the band edges' small steps from the k-mesh to the true extrema, and the spin–orbit shift"], "caution": "Some of these results are doubtful; see the notes after them.", "electron_barrier_eV": 0.28, "hole_barrier_eV": 0.26, "hse06_band_gap_eV": 0.54, "interface_energy_J_per_m2": 0.47, "interface_energy_with_no_reservoir_J_per_m2": 1.25, "values_are": "means over the cells", "cells_without_a_result": 0, "barrier_standard_error_eV": 0.14, "barrier_standard_error_is": "from the difference between a cell's two interfaces", "chemical_potentials_against_the_elements_eV": {"Ga": -0.23, "Sb": -0.23, "Sc": -0.89, "Si": -0.89}, "cells": [{"contact_face": "(110)", "contact_strains_percent": [2.5, -0.4], "area_angstrom2": 79.8, "formula": "Ga39Sb43Sc33Si24", "electron_barrier_eV": 0.41, "hole_barrier_eV": 0.13, "interface_energy_J_per_m2": 0.38, "rough_electron_barriers_at_the_semiconductors_upper_and_lower_faces_from_the_field_in_its_middle_eV": [0.67, 0.15], "k_mesh": [4, 4, 1], "largest_force_eV_per_angstrom": 0.061, "relaxation_settled": true, "thickest_mixed_layer_angstrom": 1.9, "contact_atoms": 57, "contact_atoms_over_3.6_angstrom_from_the_semiconductors": 40, "structure_from_the_learned_potential": {"lattice_angstrom": [[4.336, 6.132, 0.0], [-8.672, 6.132, 0.0], [1.896, -0.239, 42.635]], "species": ["Si", "Si", "Si", "Si", "Si", "Si", "Si", "Si", "Sc", "Sc", "Sc", "Sc", "Sc", "Sc", "Sc", "Sc", "Ga", "Sb", "Sb", "Ga", "Ga", "Sb", "Sb", "Ga", "Sb", "Sb", "Sb", "Ga", "Ga", "Sb", "Ga", "Sb", "Ga", "Ga", "Sb", "Sb", "Ga", "Sb", "Sb", "Ga", "Ga", "Sb", "Sb", "Sb", "Ga", "Ga", "Ga", "Sb", "Sb", "Sb", "Ga", "Ga", "Ga", "Sb", "Sb", "Sb", "Ga", "Ga", "Ga", "Sb", "Sb", "Sb", "Ga", "Ga", "Ga", "Sb", "Sb", "Sb", "Ga", "Ga", "Ga", "Sb", "Sb", "Sb", "Ga", "Ga", "Ga", "Sb", "Ga", "Ga", "Sb", "Sb", "Ga", "Ga", "Sb", "Sb", "Sb", "Ga", "Ga", "Ga", "Sc", "Sb", "Sb", "Ga", "Ga", "Sb", "Sb", "Sb", "Sb", "Sc", "Sc", "Sc", "Sc", "Sc", "Sc", "Sc", "Sc", "Si", "Si", "Si", "Si", "Si", "Si", "Si", "Si", "Sc", "Sc", "Sc", "Sc", "Sc", "Sc", "Sc", "Sc", "Si", "Si", "Si", "Si", "Si", "Si", "Si", "Si", "Sc", "Sc", "Sc", "Sc", "Sc", "Sc", "Sc", "Sc"], "cartesian_positions_angstrom": [[-1.122, 7.471, -18.68], [-3.283, 4.394, -18.687], [-7.634, 7.464, -18.65], [-5.453, 10.544, -18.607], [-5.35, 8.11, -18.093], [-1.017, 5.062, -18.092], [1.156, 8.178, -18.085], [-3.144, 11.236, -18.064], [-3.273, 6.631, -17.107], [-1.042, 9.782, -17.078], [3.246, 6.716, -17.03], [1.106, 3.576, -17.04], [-4.292, 9.661, -16.145], [-0.074, 6.67, -16.151], [-2.164, 3.648, -16.004], [-6.512, 6.709, -15.988], [-0.029, 2.104, -15.004], [-2.158, 8.21, -14.872], [-4.35, 5.135, -14.695], [1.961, 7.308, -14.42], [-6.365, 9.218, -14.273], [-4.491, 11.686, -14.228], [0.041, 4.652, -14.067], [-4.342, 6.136, -12.136], [-2.134, 7.609, -12.02], [-6.414, 7.816, -11.959], [2.091, 7.658, -11.791], [-0.0, 6.043, -11.742], [0.039, 0.227, -11.705], [-4.373, 4.665, -9.874], [-2.141, 9.189, -9.83], [-4.272, 10.748, -9.735], [-6.438, 9.23, -9.726], [-2.254, 3.128, -9.693], [-0.012, 4.51, -9.647], [-2.167, 7.674, -7.626], [-4.334, 6.124, -7.617], [2.153, 7.656, -7.586], [-6.48, 7.672, -7.585], [-4.316, 12.283, -7.574], [-0.011, 6.136, -7.561], [-4.336, 4.599, -5.42], [-4.336, 10.731, -5.42], [0.0, 4.599, -5.42], [-2.168, 9.198, -5.42], [-6.504, 9.198, -5.42], [-2.168, 3.066, -5.42], [-2.168, 7.665, -3.252], [-6.504, 7.665, -3.252], [-2.168, 1.533, -3.252], [-4.336, 6.132, -3.252], [-4.336, 12.264, -3.252], [0.0, 6.132, -3.252], [-4.336, 4.599, -1.084], [-4.336, 10.731, -1.084], [0.0, 4.599, -1.084], [-2.168, 9.198, -1.084], [-6.504, 9.198, -1.084], [-2.168, 3.066, -1.084], [-2.168, 7.665, 1.084], [-6.504, 7.665, 1.084], [-2.168, 1.533, 1.084], [-4.336, 6.132, 1.084], [4.336, 6.132, 1.084], [0.0, 6.132, 1.084], [-4.336, 4.599, 3.252], [-4.336, 10.731, 3.252], [0.0, 4.599, 3.252], [-2.168, 9.198, 3.252], [-6.504, 9.198, 3.252], [-2.168, 3.066, 3.252], [-2.168, 7.665, 5.42], [-6.504, 7.665, 5.42], [-2.168, 1.533, 5.42], [-4.336, 6.132, 5.42], [4.336, 6.132, 5.42], [0.0, 6.132, 5.42], [-0.026, 4.51, 7.483], [-2.127, 9.314, 7.554], [-2.223, 3.022, 7.604], [-4.381, 10.688, 7.605], [-4.288, 4.71, 7.645], [-6.517, 9.095, 7.678], [-0.008, 6.178, 9.466], [2.257, 7.598, 9.738], [-2.09, 7.969, 9.832], [-6.592, 7.496, 9.853], [-4.2, 6.271, 9.887], [-4.391, 11.941, 9.954], [-0.775, 4.606, 11.201], [0.296, 7.749, 11.81], [-3.381, 4.72, 11.858], [0.859, 2.709, 12.149], [-4.677, 11.116, 12.373], [-2.003, 9.101, 12.589], [-4.488, 8.373, 13.28], [-6.4, 5.604, 13.312], [-0.015, 5.512, 13.661], [-2.054, 2.368, 13.686], [2.246, 3.973, 14.531], [-4.34, 3.925, 14.548], [-2.257, 6.967, 14.56], [0.083, 0.848, 14.564], [-3.296, 10.092, 15.606], [-5.438, 7.028, 15.72], [1.043, 7.036, 15.809], [-1.12, 3.97, 15.832], [-1.219, 8.618, 16.606], [1.015, 2.489, 16.613], [-3.373, 5.536, 16.621], [3.167, 5.553, 16.624], [-7.591, 6.24, 17.251], [-5.41, 9.331, 17.252], [-1.124, 6.268, 17.299], [-3.292, 3.186, 17.307], [1.008, 4.772, 18.285], [-3.34, 7.837, 18.26], [-1.158, 1.7, 18.288], [-5.517, 4.757, 18.264], [-6.637, 7.876, 19.298], [-2.311, 4.803, 19.318], [-4.474, 10.944, 19.31], [-0.146, 7.871, 19.316], [-4.551, 6.39, 20.32], [-0.201, 3.322, 20.332], [-2.385, 9.456, 20.329], [1.965, 6.389, 20.336], [-2.284, 7.09, 20.908], [2.067, 4.021, 20.916], [-4.457, 4.019, 20.908], [-0.104, 0.951, 20.914], [-0.182, 5.607, 21.919], [-4.52, 8.672, 21.947], [-2.353, 2.536, 21.919], [-6.689, 5.6, 21.945], [0.858, 2.564, 22.962], [-3.482, 5.63, 22.941], [3.033, 5.636, 22.995], [-1.317, 8.707, 22.972]]}, "structure_relaxed_in_r2scan": {"lattice_angstrom": [[4.336, 6.132, 0.0], [-8.672, 6.132, 0.0], [1.879, -0.232, 42.636]], "species": ["Si", "Si", "Si", "Si", "Si", "Si", "Si", "Si", "Sc", "Sc", "Sc", "Sc", "Sc", "Sc", "Sc", "Sc", "Ga", "Sb", "Sb", "Ga", "Ga", "Sb", "Sb", "Ga", "Sb", "Sb", "Sb", "Ga", "Ga", "Sb", "Ga", "Sb", "Ga", "Ga", "Sb", "Sb", "Ga", "Sb", "Sb", "Ga", "Ga", "Sb", "Sb", "Sb", "Ga", "Ga", "Ga", "Sb", "Sb", "Sb", "Ga", "Ga", "Ga", "Sb", "Sb", "Sb", "Ga", "Ga", "Ga", "Sb", "Sb", "Sb", "Ga", "Ga", "Ga", "Sb", "Sb", "Sb", "Ga", "Ga", "Ga", "Sb", "Sb", "Sb", "Ga", "Ga", "Ga", "Sb", "Ga", "Ga", "Sb", "Sb", "Ga", "Ga", "Sb", "Sb", "Sb", "Ga", "Ga", "Ga", "Sc", "Sb", "Sb", "Ga", "Ga", "Sb", "Sb", "Sb", "Sb", "Sc", "Sc", "Sc", "Sc", "Sc", "Sc", "Sc", "Sc", "Si", "Si", "Si", "Si", "Si", "Si", "Si", "Si", "Sc", "Sc", "Sc", "Sc", "Sc", "Sc", "Sc", "Sc", "Si", "Si", "Si", "Si", "Si", "Si", "Si", "Si", "Sc", "Sc", "Sc", "Sc", "Sc", "Sc", "Sc", "Sc"], "cartesian_positions_angstrom": [[-1.136, 7.48, -18.635], [-3.299, 4.414, -18.648], [-7.644, 7.476, -18.636], [-5.461, 10.546, -18.58], [-5.348, 8.105, -18.043], [-1.009, 5.071, -18.053], [1.152, 8.191, -18.04], [-3.139, 11.229, -18.015], [-3.265, 6.622, -17.03], [-1.036, 9.793, -17.0], [3.265, 6.743, -17.018], [1.096, 3.56, -17.034], [-4.311, 9.659, -16.127], [-0.083, 6.704, -16.119], [-2.148, 3.647, -15.96], [-6.526, 6.698, -15.953], [-0.016, 2.106, -14.97], [-2.165, 8.236, -14.85], [-4.324, 5.149, -14.697], [2.021, 7.223, -14.428], [-6.379, 9.248, -14.257], [-4.48, 11.693, -14.21], [0.07, 4.64, -14.06], [-4.369, 6.101, -12.169], [-2.145, 7.57, -12.048], [-6.413, 7.81, -11.961], [2.072, 7.645, -11.797], [0.008, 6.015, -11.735], [0.032, 0.243, -11.686], [-4.377, 4.672, -9.875], [-2.149, 9.201, -9.855], [-4.287, 10.75, -9.728], [-6.441, 9.221, -9.73], [-2.271, 3.117, -9.706], [-0.026, 4.495, -9.638], [-2.164, 7.673, -7.65], [-4.342, 6.128, -7.62], [2.15, 7.656, -7.593], [-6.484, 7.681, -7.585], [-4.317, 12.281, -7.57], [-0.013, 6.127, -7.562], [-4.336, 4.599, -5.42], [-4.336, 10.731, -5.42], [0.0, 4.599, -5.42], [-2.168, 9.198, -5.42], [-6.504, 9.198, -5.42], [-2.168, 3.066, -5.42], [-2.168, 7.665, -3.252], [-6.504, 7.665, -3.252], [-2.168, 1.533, -3.252], [-4.336, 6.132, -3.252], [-4.336, 12.264, -3.252], [0.0, 6.132, -3.252], [-4.336, 4.599, -1.084], [-4.336, 10.731, -1.084], [0.0, 4.599, -1.084], [-2.168, 9.198, -1.084], [-6.504, 9.198, -1.084], [-2.168, 3.066, -1.084], [-2.168, 7.665, 1.084], [-6.504, 7.665, 1.084], [-2.168, 1.533, 1.084], [-4.336, 6.132, 1.084], [4.336, 6.132, 1.084], [0.0, 6.132, 1.084], [-4.336, 4.599, 3.252], [-4.336, 10.731, 3.252], [0.0, 4.599, 3.252], [-2.168, 9.198, 3.252], [-6.504, 9.198, 3.252], [-2.168, 3.066, 3.252], [-2.168, 7.665, 5.42], [-6.504, 7.665, 5.42], [-2.168, 1.533, 5.42], [-4.336, 6.132, 5.42], [4.336, 6.132, 5.42], [0.0, 6.132, 5.42], [-0.025, 4.518, 7.475], [-2.137, 9.326, 7.538], [-2.218, 3.03, 7.598], [-4.388, 10.694, 7.596], [-4.29, 4.714, 7.648], [-6.521, 9.105, 7.662], [-0.007, 6.185, 9.454], [2.245, 7.607, 9.728], [-2.091, 7.98, 9.816], [-6.611, 7.478, 9.818], [-4.204, 6.274, 9.888], [-4.419, 11.932, 9.961], [-0.742, 4.64, 11.21], [0.281, 7.701, 11.796], [-3.338, 4.755, 11.888], [0.919, 2.73, 12.101], [-4.699, 11.067, 12.389], [-2.001, 9.093, 12.567], [-4.457, 8.356, 13.29], [-6.406, 5.582, 13.311], [0.037, 5.501, 13.655], [-2.055, 2.35, 13.635], [2.259, 3.958, 14.556], [-4.338, 3.891, 14.523], [-2.218, 6.96, 14.553], [0.083, 0.851, 14.545], [-3.296, 10.092, 15.584], [-5.44, 7.016, 15.693], [1.046, 7.043, 15.79], [-1.126, 3.959, 15.776], [-1.216, 8.607, 16.606], [1.018, 2.473, 16.609], [-3.372, 5.531, 16.616], [3.179, 5.546, 16.627], [-7.573, 6.225, 17.258], [-5.39, 9.31, 17.261], [-1.104, 6.241, 17.301], [-3.279, 3.177, 17.303], [1.02, 4.759, 18.287], [-3.327, 7.822, 18.286], [-1.145, 1.692, 18.293], [-5.499, 4.75, 18.292], [-6.64, 7.876, 19.311], [-2.322, 4.807, 19.332], [-4.474, 10.942, 19.319], [-0.155, 7.874, 19.322], [-4.565, 6.397, 20.35], [-0.213, 3.332, 20.337], [-2.407, 9.468, 20.349], [1.944, 6.403, 20.34], [-2.272, 7.082, 20.942], [2.074, 4.016, 20.94], [-4.442, 4.005, 20.944], [-0.097, 0.942, 20.941], [-0.174, 5.604, 21.95], [-4.518, 8.674, 21.976], [-2.348, 2.535, 21.954], [-6.692, 5.595, 21.977], [0.84, 2.574, 22.987], [-3.502, 5.643, 22.978], [3.011, 5.659, 23.019], [-1.337, 8.722, 23.017]]}}, {"contact_face": "(111)", "contact_strains_percent": [1.1, -5.3], "area_angstrom2": 53.2, "formula": "Ga26Sb26Sc22Si17", "electron_barrier_eV": 0.14, "hole_barrier_eV": 0.39, "interface_energy_J_per_m2": 0.55, "rough_electron_barriers_at_the_semiconductors_upper_and_lower_faces_from_the_field_in_its_middle_eV": [0.25, 0.03], "k_mesh": [4, 4, 1], "largest_force_eV_per_angstrom": 0.053, "relaxation_settled": true, "thickest_mixed_layer_angstrom": 0.9, "contact_atoms": 39, "contact_atoms_over_3.6_angstrom_from_the_semiconductors": 22, "structure_from_the_learned_potential": {"lattice_angstrom": [[0.0, 6.132, 0.0], [-8.672, 0.0, 0.0], [-0.199, -1.541, 40.484]], "species": ["Sc", "Sc", "Si", "Si", "Si", "Si", "Sc", "Sc", "Sc", "Si", "Sc", "Si", "Sc", "Ga", "Ga", "Sb", "Sb", "Sc", "Sb", "Sb", "Ga", "Ga", "Ga", "Ga", "Sb", "Sb", "Sb", "Sb", "Ga", "Ga", "Sb", "Sb", "Ga", "Ga", "Sb", "Sb", "Ga", "Ga", "Sb", "Sb", "Ga", "Ga", "Sb", "Sb", "Ga", "Ga", "Sb", "Sb", "Ga", "Ga", "Ga", "Ga", "Sb", "Sb", "Sb", "Ga", "Ga", "Sb", "Ga", "Ga", "Sb", "Sb", "Sb", "Sb", "Sc", "Ga", "Sc", "Sc", "Sc", "Ga", "Si", "Si", "Si", "Sc", "Sc", "Sc", "Sc", "Si", "Si", "Si", "Si", "Sc", "Sc", "Sc", "Sc", "Si", "Si", "Si", "Si", "Sc", "Sc"], "cartesian_positions_angstrom": [[-3.921, 1.8, -17.303], [-8.254, 4.871, -17.193], [-6.452, 0.727, -17.118], [-2.086, 3.777, -17.09], [-3.796, 4.031, -15.39], [-8.109, 0.96, -15.381], [-1.953, 6.003, -15.233], [-6.29, 2.964, -15.134], [-5.505, 6.025, -14.716], [-3.702, 1.806, -14.666], [-1.178, 2.963, -14.609], [-8.008, 4.976, -14.3], [-3.686, 3.621, -12.611], [-3.933, 0.446, -12.431], [-1.08, 4.973, -12.421], [-6.315, 1.91, -12.16], [-1.523, 1.605, -11.925], [-6.577, 4.94, -11.894], [-4.327, 4.636, -9.812], [0.012, 4.677, -9.824], [-2.091, 3.033, -9.76], [-6.501, 3.007, -9.684], [-4.299, 6.122, -7.591], [-0.016, 6.148, -7.584], [-2.17, 1.543, -7.584], [-6.494, 1.487, -7.572], [-4.336, 4.599, -5.42], [0.0, 4.599, -5.42], [-2.168, 3.066, -5.42], [-6.504, 3.066, -5.42], [-2.168, 1.533, -3.252], [-6.504, 1.533, -3.252], [0.0, 0.0, -3.252], [-4.336, 0.0, -3.252], [0.0, 4.599, -1.084], [-4.336, 4.599, -1.084], [-6.504, 3.066, -1.084], [-2.168, 3.066, -1.084], [-6.504, 1.533, 1.084], [-2.168, 1.533, 1.084], [-4.336, 0.0, 1.084], [0.0, 0.0, 1.084], [-4.336, 4.599, 3.252], [0.0, 4.599, 3.252], [-2.168, 3.066, 3.252], [-6.504, 3.066, 3.252], [-2.168, 1.533, 5.42], [-6.504, 1.533, 5.42], [0.0, 0.0, 5.42], [-4.336, 0.0, 5.42], [-6.5, 3.09, 7.543], [-2.175, 3.066, 7.594], [-4.327, 4.618, 7.62], [-0.012, 4.604, 7.622], [-6.498, 1.492, 9.654], [-0.057, 0.031, 9.794], [-4.273, 6.13, 9.829], [-2.168, 1.602, 9.818], [-6.54, 3.389, 11.492], [-2.134, 3.075, 12.055], [-4.303, 4.662, 12.106], [-0.002, 4.799, 12.142], [-6.478, 1.348, 13.244], [-2.018, 1.03, 14.058], [-0.054, 2.95, 14.568], [-6.238, 4.032, 14.597], [-4.49, 5.996, 14.778], [-8.084, 6.008, 15.235], [-3.77, 2.931, 15.381], [-1.866, 4.798, 15.47], [-6.165, 1.843, 15.746], [-7.997, 2.112, 17.182], [-3.591, 5.162, 17.215], [-1.789, 1.027, 17.3], [-6.124, 4.079, 17.4], [-5.285, 0.984, 18.071], [-0.971, 4.09, 18.013], [-3.469, 2.99, 18.149], [-7.835, 6.072, 18.118], [-5.191, 3.258, 19.848], [-0.857, 0.191, 19.818], [-3.363, 5.233, 20.0], [-7.698, 2.17, 19.983], [-6.892, 5.247, 20.6], [-2.551, 2.17, 20.616], [-5.067, 1.093, 20.789], [-0.717, 4.149, 20.778], [-6.766, 1.366, 22.49], [-2.412, 4.405, 22.463], [-4.932, 3.33, 22.62], [-0.587, 0.257, 22.605]]}, "structure_relaxed_in_r2scan": {"lattice_angstrom": [[0.0, 6.132, 0.0], [-8.672, 0.0, 0.0], [-0.199, -1.542, 40.547]], "species": ["Sc", "Sc", "Si", "Si", "Si", "Si", "Sc", "Sc", "Sc", "Si", "Sc", "Si", "Sc", "Ga", "Ga", "Sb", "Sb", "Sc", "Sb", "Sb", "Ga", "Ga", "Ga", "Ga", "Sb", "Sb", "Sb", "Sb", "Ga", "Ga", "Sb", "Sb", "Ga", "Ga", "Sb", "Sb", "Ga", "Ga", "Sb", "Sb", "Ga", "Ga", "Sb", "Sb", "Ga", "Ga", "Sb", "Sb", "Ga", "Ga", "Ga", "Ga", "Sb", "Sb", "Sb", "Ga", "Ga", "Sb", "Ga", "Ga", "Sb", "Sb", "Sb", "Sb", "Sc", "Ga", "Sc", "Sc", "Sc", "Ga", "Si", "Si", "Si", "Sc", "Sc", "Sc", "Sc", "Si", "Si", "Si", "Si", "Sc", "Sc", "Sc", "Sc", "Si", "Si", "Si", "Si", "Sc", "Sc"], "cartesian_positions_angstrom": [[-3.946, 1.816, -17.31], [-8.285, 4.883, -17.206], [-6.454, 0.724, -17.127], [-2.093, 3.779, -17.138], [-3.826, 4.034, -15.412], [-8.134, 0.976, -15.373], [-1.982, 5.997, -15.266], [-6.315, 2.974, -15.156], [-5.537, 6.042, -14.718], [-3.728, 1.826, -14.67], [-1.195, 3.0, -14.66], [-8.032, 4.981, -14.309], [-3.699, 3.685, -12.675], [-3.876, 0.472, -12.448], [-1.121, 4.972, -12.452], [-6.266, 1.904, -12.13], [-1.458, 1.662, -11.974], [-6.574, 4.978, -11.896], [-4.342, 4.601, -9.809], [0.031, 4.686, -9.822], [-2.068, 3.043, -9.763], [-6.498, 2.973, -9.658], [-4.303, 6.107, -7.605], [-0.022, 6.139, -7.588], [-2.172, 1.543, -7.587], [-6.5, 1.469, -7.535], [-4.336, 4.599, -5.42], [0.0, 4.599, -5.42], [-2.168, 3.066, -5.42], [-6.504, 3.066, -5.42], [-2.168, 1.533, -3.252], [-6.504, 1.533, -3.252], [0.0, 0.0, -3.252], [-4.336, 0.0, -3.252], [0.0, 4.599, -1.084], [-4.336, 4.599, -1.084], [-6.504, 3.066, -1.084], [-2.168, 3.066, -1.084], [-6.504, 1.533, 1.084], [-2.168, 1.533, 1.084], [-4.336, 0.0, 1.084], [0.0, 0.0, 1.084], [-4.336, 4.599, 3.252], [0.0, 4.599, 3.252], [-2.168, 3.066, 3.252], [-6.504, 3.066, 3.252], [-2.168, 1.533, 5.42], [-6.504, 1.533, 5.42], [0.0, 0.0, 5.42], [-4.336, 0.0, 5.42], [-6.497, 3.102, 7.53], [-2.17, 3.073, 7.59], [-4.319, 4.624, 7.604], [-0.01, 4.608, 7.612], [-6.484, 1.494, 9.62], [-0.047, 0.035, 9.788], [-4.262, 6.121, 9.823], [-2.158, 1.608, 9.812], [-6.512, 3.36, 11.496], [-2.111, 3.106, 12.035], [-4.286, 4.665, 12.069], [0.03, 4.805, 12.142], [-6.517, 1.311, 13.23], [-2.02, 1.045, 14.05], [-0.048, 2.95, 14.594], [-6.23, 4.028, 14.646], [-4.482, 5.981, 14.746], [-8.094, 6.009, 15.267], [-3.766, 2.933, 15.418], [-1.883, 4.816, 15.45], [-6.173, 1.853, 15.746], [-8.003, 2.105, 17.204], [-3.618, 5.163, 17.215], [-1.784, 1.007, 17.329], [-6.127, 4.051, 17.439], [-5.299, 0.998, 18.065], [-0.979, 4.114, 18.013], [-3.464, 2.995, 18.162], [-7.832, 6.066, 18.144], [-5.208, 3.264, 19.88], [-0.873, 0.194, 19.843], [-3.345, 5.215, 20.007], [-7.684, 2.15, 19.999], [-6.91, 5.275, 20.639], [-2.572, 2.194, 20.642], [-5.064, 1.097, 20.809], [-0.718, 4.153, 20.8], [-6.792, 1.358, 22.526], [-2.434, 4.405, 22.492], [-4.946, 3.311, 22.651], [-0.597, 0.23, 22.632]]}}], "notes_on_the_results": {"notes": ["in cell 1 the two interfaces together are rich in the semiconductor's anions, as the search could choose among a face's endings and add atoms; a real contact with fewer to draw on could have another barrier", "at electron barriers under 0.20 eV the Fermi level is inside r²SCAN's own conduction band, whose electrons may hold the barrier up", "at hole barriers under −0.07 eV the Fermi level is inside r²SCAN's own valence band, whose holes may hold the barrier up", "in 1 of its 2 cells the two crystals have mixed, so the interface isn't abrupt: the barrier there is that of the mixed layer found, and not of the contact's own crystal and face, and the interface energy includes the heat of that reaction, as far as this thin cell and short search let it go", "the search could add or remove atoms at the chemical potentials given, as if from a reservoir, and the interface energy includes what that gained; had the two crystals been their only source, with pure elements left over, the same cells would give 1.25 J/m², or less if those elements reacted in turn", "the calculated gap is 0.2 to 0.4 eV narrower than the measured one"]}, "run_times": ["structure search with the learned potential PET-MAD, 5 runs (91 to 142 atoms): 311 to 921 s each on 16 vCPUs (AMD EPYC, Intel Xeon).", "r²SCAN relaxation in our DFT code, 2 runs (91 to 139 atoms): 69 to 135 s each on 16 vCPUs (AMD EPYC).", "r²SCAN single point in our DFT code (139 atoms): 464 s on 60 vCPUs (Intel Xeon).", "r²SCAN single point in our DFT code (91 atoms): 150 s on 16 vCPUs (AMD EPYC)."]}